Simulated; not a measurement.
{"formula": "PtPb", "space_group": "P6_3/mmc", "property": "relaxed structure and ground state", "method": {"name": "r²SCANh", "program": "dft", "in_general": "The crystal is relaxed with density functional theory in a plane-wave PAW code, using r²SCANh, a hybrid of r²SCAN with a tenth of exact exchange, with spin. DFT starts from a learned potential's guess (PET-MAD or PET-OMat) where that lies near the starting structure, and from the starting structure too where the guess goes far. A few collinear magnetic orders are tried wherever a moment survives, and the relaxation keeps the starting symmetry unless such an order lowers it. All this is at 0 K, for perfectly ordered crystals, without zero-point energy, spin–orbit coupling, a Hubbard U or long-range dispersion forces. Here r²SCAN relaxes each crystal first and searches its magnetic orders. r²SCANh then relaxes it again on a coarser k-mesh, and its energy is corrected to the usual mesh by the change that r²SCAN shows between the two. That leaves an error of about 2 meV per atom in an insulator, and up to 20 in a metal. Where both functionals give a crystal no moments and a gap of over 0.15 eV, and r²SCAN shows that the coarser mesh displaces its structure, that is corrected in the same way."}, "notes": ["r²SCANh began from r²SCAN's result, and ran on a coarser k-mesh. Its energy is corrected to the usual mesh by the change that r²SCAN shows between the two, which in a metal leaves it uncertain by 5 to 20 meV per atom."], "structure": {"cell": {"a": 4.306, "c": 5.493}, "sites": [["Pt", "2a", 0, 0, 0], ["Pb", "2c", "1/3", "2/3", 0.25]], "relaxed_in": "r²SCANh", "starting_structure": "a calculated one from the Materials Project", "before_relaxation": {"space_group": "P6_3/mmc", "cell": {"a": 4.327, "c": 5.525}, "sites": [["Pt", "2a", 0, 0, 0], ["Pb", "2c", "1/3", "2/3", 0.25]]}}, "values": {"volume_Å3_per_atom": 22.05, "density_g_per_cm3": 15.14, "formation_energy_eV_per_atom": -0.356, "band_gap_eV": 0.0, "magnetic_order": "none"}, "notes_on_the_results": {"notes": ["Relaxed PtPb: space group P6_3/mmc, 4 atoms in the primitive cell, 22.05 Å³ per atom, 15.14 g/cm³", "Neighbours: Pt has 2 Pt at 2.75 Å and 6 Pb at 2.84 Å. Pb has 6 Pt at 2.84 Å. The shortest Pb–Pb distance is 3.70 Å.", "Formation energy: −0.356 eV per atom, from fcc Pt (space group Fm-3m, ferromagnetic in the lowest state that our search found in r²SCANh, unlike the real metal) and fcc Pb (space group Fm-3m).", "Magnetism: no moments. No lower state with moments came from a search in r²SCAN, or from a start with high spins in r²SCANh.", "r²SCAN had relaxed the crystal to 22.32 Å³ per atom.", "Band gap (r²SCANh): none, so it is a metal."]}, "run_times": {"this_calculation": ["r²SCAN single point, 6 runs (4 atoms): from 4 s (448 k-points, spin-polarised, light settings) to 11 s (3,072 k-points) on 4 vCPUs, summing to 35 s.", "r²SCAN relaxation, 2 runs (4 atoms, 4 steps): 5 s (567 k-points) and 9 s (2,700 k-points) on 4 vCPUs (AMD EPYC).", "r²SCANh single point, 3 runs (4 atoms, 294 k-points): from 34 s to 62 s (spin-polarised) on 16 vCPUs, summing to 2.5 min.", "r²SCANh relaxation (4 atoms, 294 k-points, 5 steps): 2.3 min on 16 vCPUs (Intel Xeon).", "Together these used 80 vCPU-minutes."]}}